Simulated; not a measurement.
{"formula": "Zn3In2Te6", "space_group": "R3", "property": "spontaneous polarisation and its reversal", "method": {"name": "r²SCAN+rVV10, by the Berry phase along a path from a relaxed non-polar structure, at 0 K", "program": "The DFT code, with our own scripts for that structure, the path, the branch and the barrier", "known_error": "In our tests on 22 ferroelectric phases, the polarisation at 0 K was typically 28% from the one measured at finite temperature and usually too high, by half or more in all five with barriers under 5 meV per atom. At worst it was 6.6 times the measured one in SrBi₂Ta₂O₉ and 3.5 times in Sn₂P₂S₆, or 1.9 and 2.3 times other published values, which we took up only after seeing those misses. No measurement tests the barrier or the field."}, "notes": ["The polarisation is the change from the reference, a non-polar structure halfway to the reversed crystal, on the one branch that the Berry phase follows over 7 points of a path from there to the crystal, which are interpolated and not relaxed. It is the charge that this route carries, and one that moves other atoms, or turns whole molecules, can give another size or the opposite sign.", "The reference was relaxed with its symmetry held, and is given with its own axes, origin and order of sites.", "The shifts of the crystal's sites run from the reference to the crystal, and are measured from the mean of the Te atoms.", "The reference is the top of the path. Another route could be easier.", "The ideal field comes from the path's steepest slope of the energy against the polarisation, with the whole crystal turning over at once. Real crystals switch at far lower fields, by moving the walls between domains, if they don't break down first.", "Of four far references that were found, DFT was given only the one that a learned potential, PET-OMat, chose after relaxing each itself. No value here is the potential's.", "References were sought only in the crystal's primitive cell. An antipolar order that needs a larger cell wasn't tried, and could lie far lower, even below the crystal.", "Spin–orbit coupling, which the path leaves out, may narrow the gap along it, and if it closes the gap the polarisation doesn't hold.", "The remaining notes are on the crystal's structure and ground state.", "The gap in r²SCAN+rVV10 is typically 20 to 30% too narrow, by our tests.", "With spin–orbit coupling a gap in r²SCAN+rVV10 is usually too narrow, so it needn't be nearer the real one than the gap without."], "caution": "Some of these results are doubtful; see the notes after them.", "values": {"spontaneous_polarisation_μC_per_cm2": 49.0, "switching_barrier_upper_bound_meV_per_atom": 141, "polar_well_depth_upper_bound_meV_per_atom": 141, "ideal_switching_field_upper_bound_MV_per_cm": 33.8, "its_components_along_the_axes_μC_per_cm2": {"c": 49.0}, "quanta_between_branches_μC_per_cm2": {"c": 99.0}, "shifts_along_the_polarisation_Å": {"Zn": 0.93, "In1": 0.99, "In2": 0.72, "Te1": 0.13, "Te2": 0.42, "Te3": -0.49, "Te4": -0.02}, "reference_band_gap_eV": 0.38, "reference_energy_above_the_crystal_meV_per_atom": 141, "reference_structure": {"space_group": "R32", "cell": {"a": 7.705, "c": 20.45}, "sites": [["Zn", "9d", 0.3347, 0, 0], ["In", "6c", 0, 0, 0.1727], ["Te", "3a", 0, 0, 0], ["Te", "6c", 0, 0, 0.3184], ["Te", "9e", 0.284, 0, 0.5]]}}, "structure": {"cell": {"a": 7.488, "c": 21.419}, "sites": [["Zn", "9b", 0.0026, 0.3141, 0], ["In", "3a", 0, 0, 0.1635], ["In", "3a", 0, 0, 0.4965], ["Te", "3a", 0, 0, 0.2959], ["Te", "3a", 0, 0, 0.6279], ["Te", "3a", 0, 0, 0.949], ["Te", "9b", 0.0006, 0.296, 0.7892]], "relaxed_in": "r²SCAN+rVV10", "starting_structure": "a calculated one, made by putting other elements into a structure from the Materials Project or the Crystallography Open Database and relaxing it with the learned potential PET-OMat"}, "ground_state": {"method": "r²SCAN+rVV10", "program": "dft", "energy_above_hull_meV_per_atom": 19, "magnetic_order": "none"}, "notes_on_the_results": {"notes": ["Those differ slightly, which adds to the error of any difference between the runs, and can by itself fail a check.", "The path has a gap at every point that was calculated.", "The search went on to far references, which take a large shear, or a shift of over 1.2 Å for some atom or 0.56 Å as a root mean square. Their paths' values are printed only for comparison, since a real crystal may well not switch by so long a route.", "A far one, in space group P-1, lies 320 meV per atom above the crystal. It gives no firm polarisation, since it has no gap, or one under 0.15 eV, in r²SCAN+rVV10 (whose gaps are usually too narrow). Followed across the little gap that is left, its path gives a polarisation of 49.0 μC/cm² along +c and a barrier of at most 389 meV per atom, which are too unsure to be given as values."]}, "run_times": {"this_property": ["r²SCAN+rVV10 relaxation (11 atoms, 3×3×3 k-mesh, 8 steps): 31 s on 4 vCPUs (AMD EPYC).", "r²SCAN+rVV10 relaxation, 3 runs (11 atoms): from 11 s (4×4×4 k-mesh, 5 steps) to 28 s (64 k-points, 9 steps) on 16 vCPUs (AMD EPYC), summing to 60 s.", "r²SCAN+rVV10 single point (11 atoms, 5×5×5 k-mesh): 22 s on 4 vCPUs (AMD EPYC).", "r²SCAN+rVV10 single point (11 atoms, 144 k-points): 15 s on 16 vCPUs (AMD EPYC).", "r²SCAN+rVV10 single point with band energies, 4 runs (11 atoms): from 12 s (80 k-points, bands at 30 k-points) to 20 s (80 k-points, bands at 240 k-points) on 16 vCPUs (AMD EPYC), summing to 63 s.", "r²SCAN+rVV10 single point with band energies (11 atoms, 4×4×4 k-mesh, bands at 4 k-points): 15 s on 4 vCPUs (AMD EPYC).", "r²SCAN+rVV10 single point with Berry-phase polarisation, 7 runs (11 atoms, 5×5×5 k-mesh): 23 to 39 s each on 4 vCPUs, summing to 4.0 min.", "r²SCAN+rVV10 single point with Berry-phase polarisation, 6 runs (11 atoms, 5×5×5 k-mesh): 14 to 25 s each on 16 vCPUs (AMD EPYC), summing to 1.8 min.", "The learned potential PET-OMat, screening of polarisation-switching paths (11 atoms, 4 paths): 46 s on 4 vCPUs (AMD EPYC).", "r²SCAN+rVV10 single point with Berry-phase polarisation, 3 runs (11 atoms, 5×5×5 k-mesh): 89 to 98 s each on 16 vCPUs (AMD EPYC), summing to 4.7 min.", "Together these used 2.7 vCPU-hours."]}}